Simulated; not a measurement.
{"formula": "C4H4O4", "space_group": "Pc", "property": "phonon spectrum", "method": {"name": "harmonic phonons by finite displacements in r²SCAN+rVV10", "program": "The DFT code for the forces and phonopy 4.13 for the interpolation, with our own scripts for the force constants and sums", "known_error": "In our tests of r²SCAN on insulators without moments, the highest optical frequency at Γ, without any longitudinal shift, was typically 1.3% from the measured one (91 crystals) and the entropy at 298 K 1.2% (62), with nine in ten within about 6 and 4%, but one soft polar mode was 30% too low."}, "notes": ["The force constants are from frozen waves at 8 distinct wavevectors, on a superlattice that is at least 7 Å across.", "The LO–TO splitting is from Born charges and ε∞ found by perturbation theory with r²SCAN.", "The optical frequencies at Γ are without the shift of the longitudinal modes.", "The sums over the modes are given whether or not the crystal survives to each temperature, and leave out anharmonicity and thermal expansion.", "The low modes, which move whole molecules or free atoms against one another, weren't tested against measurement.", "An instability between the calculated wavevectors could be missed, as could a weak one to a uniform strain.", "The Debye temperature is that of a Debye spectrum with the same mean frequency, and can lie far from the usual one, which rests on the sound waves.", "The dispersion's lines are in the reciprocal axes of the conventional cell, and run from Γ up to the wave that doubles the primitive cell. A point with * is interpolated, which is least sure for the lowest branches, and can make a real mode imaginary. At ζ = 0 the longitudinal modes have their shift for that direction. On a superlattice under 10 Å across, a low mode with * can be off by half or more, as one was in our test of HfVGe. Here the interpolation may well make the lowest modes too soft.", "Wavevectors q are in the reciprocal axes of the conventional cell.", "The remaining notes are on the crystal's structure and ground state.", "In a crystal of molecules, the gap in r²SCAN+rVV10 was typically 35 to 45% narrower than by G₀W₀ in our tests."], "caution": "Some of these results are doubtful; see the notes after them.", "values": {"has_imaginary_modes": null, "highest_frequency_cm-1": 3172, "optical_frequencies_at_gamma_cm-1": [73, 79, 81, 82, 100, 109, 115, 127, 147, 155, 162, 191, 196, 306, 311, 315, 316, 325, 341, 418, 422, 609, 612, 631, 631, 651, 653, 801, 802, 806, 808, 884, 885, 893, 900, 964, 966, 1004, 1004, 1043, 1049, 1067, 1069, 1238, 1238, 1301, 1304, 1356, 1359, 1403, 1406, 1471, 1504, 1516, 1529, 1593, 1614, 1657, 1666, 1711, 1739, 2551, 2552, 2811, 2819, 3162, 3162, 3169, 3171], "highest_longitudinal_frequency_at_gamma_cm-1": 3172, "frequencies_at_zone_boundary_cm-1": {"q = (0, 1/2, 0)": [21, 33, 58, 66, 84, 85, 104, 104, 114, 124, 131, 138, 153, 154, 164, 166, 307, 311, 313, 319, 344, 355, 444, 449, 604, 605, 614, 615, 653, 665, 804, 804, 808, 808, 890, 891, 896, 898, 964, 965, 998, 1008, 1043, 1054, 1067, 1068, 1239, 1243, 1293, 1325, 1357, 1360, 1414, 1418, 1482, 1500, 1509, 1540, 1629, 1656, 1668, 1669, 1698, 1736, 2594, 2600, 2869, 2871, 3162, 3162, 3170, 3171], "q = (1/2, 0, 0)": [36, 56, 62, 74, 84, 103, 106, 108, 118, 128, 145, 157, 171, 180, 196, 197, 313, 314, 323, 326, 334, 344, 419, 419, 602, 619, 630, 632, 651, 652, 803, 803, 805, 809, 882, 884, 904, 910, 965, 966, 1023, 1026, 1066, 1068, 1074, 1076, 1236, 1236, 1301, 1301, 1354, 1360, 1404, 1404, 1473, 1484, 1510, 1521, 1600, 1603, 1657, 1658, 1708, 1715, 2538, 2538, 2793, 2800, 3162, 3163, 3170, 3171], "q = (0, 0, 1/2)": [47, 47, 56, 56, 75, 75, 88, 88, 103, 103, 141, 141, 158, 158, 194, 194, 308, 308, 317, 317, 335, 335, 420, 420, 611, 611, 631, 631, 652, 652, 802, 802, 807, 807, 884, 884, 898, 898, 965, 965, 1007, 1007, 1047, 1047, 1068, 1068, 1240, 1240, 1304, 1304, 1358, 1358, 1404, 1404, 1492, 1492, 1526, 1526, 1614, 1614, 1667, 1667, 1726, 1726, 2552, 2552, 2820, 2820, 3162, 3162, 3171, 3171], "q = (0, 1/2, 1/2)": [50, 50, 57, 57, 74, 74, 98, 98, 124, 124, 138, 138, 151, 151, 166, 166, 309, 309, 316, 316, 348, 348, 447, 447, 604, 604, 614, 614, 659, 659, 804, 804, 809, 809, 891, 891, 898, 898, 964, 964, 1004, 1004, 1049, 1049, 1067, 1067, 1240, 1240, 1308, 1308, 1360, 1360, 1417, 1417, 1487, 1487, 1527, 1527, 1641, 1641, 1671, 1671, 1714, 1714, 2593, 2593, 2860, 2860, 3162, 3162, 3171, 3171], "q = (1/2, 0, 1/2)": [57, 57, 70, 70, 88, 88, 107, 107, 123, 123, 151, 151, 176, 176, 196, 196, 314, 314, 326, 326, 337, 337, 419, 419, 610, 610, 630, 630, 652, 652, 803, 803, 807, 807, 883, 883, 908, 908, 965, 965, 1024, 1024, 1069, 1069, 1074, 1074, 1236, 1236, 1301, 1301, 1357, 1357, 1404, 1404, 1478, 1478, 1516, 1516, 1602, 1602, 1657, 1657, 1711, 1711, 2538, 2538, 2797, 2797, 3162, 3162, 3170, 3170], "q = (1/2, 1/2, 0)": [68, 74, 80, 90, 93, 98, 106, 112, 128, 129, 139, 142, 160, 161, 178, 181, 309, 318, 329, 330, 343, 344, 441, 446, 599, 608, 613, 619, 652, 659, 804, 806, 806, 808, 888, 891, 906, 909, 963, 964, 1021, 1030, 1063, 1069, 1073, 1079, 1239, 1239, 1294, 1295, 1354, 1359, 1416, 1416, 1477, 1487, 1507, 1518, 1638, 1639, 1649, 1656, 1691, 1691, 2555, 2557, 2802, 2805, 3162, 3163, 3170, 3170], "q = (1/2, 1/2, 1/2)": [74, 74, 80, 80, 103, 103, 107, 107, 126, 126, 140, 140, 162, 162, 180, 180, 314, 314, 329, 329, 343, 343, 443, 443, 604, 604, 615, 615, 655, 655, 805, 805, 807, 807, 889, 889, 907, 907, 964, 964, 1025, 1025, 1069, 1069, 1074, 1074, 1239, 1239, 1295, 1295, 1356, 1356, 1416, 1416, 1482, 1482, 1513, 1513, 1638, 1638, 1652, 1652, 1691, 1691, 2556, 2556, 2804, 2804, 3162, 3162, 3170, 3170]}, "dispersion_cm-1": {"(ζ, 0, 0)": {"ζ = 0": [0, 0, 0, 73, 79, 81, 82, 100, 110, 115, 127, 154, 155, 163, 191, 195, 306, 311, 316, 317, 325, 341, 418, 422, 609, 612, 631, 632, 652, 653, 801, 802, 806, 808, 884, 885, 900, 901, 964, 967, 1004, 1013, 1047, 1049, 1067, 1069, 1238, 1241, 1303, 1304, 1356, 1359, 1403, 1406, 1480, 1504, 1516, 1529, 1608, 1614, 1664, 1666, 1713, 1739, 2551, 2552, 2811, 2825, 3162, 3162, 3170, 3171], "ζ = 1/4*": [46, 48, 67, 69, 79, 82, 93, 102, 115, 119, 136, 156, 165, 165, 194, 196, 310, 314, 322, 323, 333, 334, 419, 420, 606, 616, 631, 631, 652, 652, 803, 803, 806, 807, 882, 884, 903, 906, 965, 966, 1015, 1020, 1058, 1063, 1068, 1071, 1236, 1238, 1302, 1303, 1357, 1358, 1404, 1405, 1481, 1486, 1520, 1520, 1604, 1607, 1661, 1661, 1710, 1726, 2544, 2545, 2802, 2810, 3162, 3162, 3171, 3171], "ζ = 1/2": [36, 56, 62, 74, 84, 103, 106, 108, 118, 128, 145, 157, 171, 180, 196, 197, 313, 314, 323, 326, 334, 344, 419, 419, 602, 619, 630, 632, 651, 652, 803, 803, 805, 809, 882, 884, 904, 910, 965, 966, 1023, 1026, 1066, 1068, 1074, 1076, 1236, 1236, 1301, 1301, 1354, 1360, 1404, 1404, 1473, 1484, 1510, 1521, 1600, 1603, 1657, 1658, 1708, 1715, 2538, 2538, 2793, 2800, 3162, 3163, 3170, 3171]}, "(0, ζ, 0)": {"ζ = 0": [0, 0, 0, 74, 79, 81, 82, 100, 109, 116, 127, 147, 155, 162, 191, 214, 306, 312, 315, 324, 325, 343, 418, 427, 609, 612, 631, 639, 651, 654, 801, 802, 806, 808, 883, 888, 893, 900, 966, 966, 1004, 1004, 1043, 1049, 1067, 1069, 1238, 1238, 1301, 1334, 1357, 1359, 1403, 1407, 1471, 1504, 1529, 1532, 1593, 1657, 1662, 1671, 1711, 1750, 2552, 2625, 2819, 2908, 3161, 3163, 3169, 3171], "ζ = 1/4*": [9, 41, 52, 68, 76, 88, 100, 104, 108, 116, 132, 142, 155, 158, 167, 186, 306, 309, 311, 320, 347, 355, 426, 437, 607, 610, 622, 626, 652, 661, 802, 804, 806, 808, 887, 890, 894, 899, 965, 966, 1000, 1007, 1043, 1052, 1067, 1068, 1238, 1240, 1297, 1330, 1356, 1360, 1409, 1413, 1475, 1502, 1517, 1540, 1610, 1657, 1662, 1672, 1706, 1743, 2568, 2618, 2835, 2899, 3162, 3162, 3170, 3171], "ζ = 1/2": [21, 33, 58, 66, 84, 85, 104, 104, 114, 124, 131, 138, 153, 154, 164, 166, 307, 311, 313, 319, 344, 355, 444, 449, 604, 605, 614, 615, 653, 665, 804, 804, 808, 808, 890, 891, 896, 898, 964, 965, 998, 1008, 1043, 1054, 1067, 1068, 1239, 1243, 1293, 1325, 1357, 1360, 1414, 1418, 1482, 1500, 1509, 1540, 1629, 1656, 1668, 1669, 1698, 1736, 2594, 2600, 2869, 2871, 3162, 3162, 3170, 3171]}, "(0, 0, ζ)": {"ζ = 0": [0, 0, 0, 73, 79, 81, 82, 100, 110, 115, 127, 149, 155, 162, 191, 195, 306, 311, 316, 319, 325, 341, 418, 422, 609, 612, 631, 632, 652, 653, 801, 802, 806, 808, 884, 885, 895, 900, 964, 966, 1004, 1011, 1045, 1049, 1067, 1069, 1238, 1241, 1304, 1304, 1356, 1359, 1403, 1406, 1485, 1504, 1516, 1530, 1614, 1614, 1666, 1669, 1713, 1739, 2551, 2553, 2811, 2829, 3162, 3162, 3171, 3171], "ζ = 1/4*": [24, 30, 42, 67, 75, 78, 84, 101, 107, 107, 132, 147, 156, 161, 192, 195, 307, 310, 316, 318, 329, 340, 419, 421, 610, 611, 631, 632, 652, 652, 802, 802, 806, 807, 884, 885, 896, 899, 965, 966, 1005, 1009, 1046, 1049, 1067, 1068, 1238, 1241, 1304, 1304, 1357, 1359, 1404, 1405, 1487, 1499, 1520, 1529, 1614, 1614, 1667, 1668, 1717, 1735, 2551, 2553, 2813, 2827, 3162, 3162, 3171, 3171], "ζ = 1/2": [47, 47, 56, 56, 75, 75, 88, 88, 103, 103, 141, 141, 158, 158, 194, 194, 308, 308, 317, 317, 335, 335, 420, 420, 611, 611, 631, 631, 652, 652, 802, 802, 807, 807, 884, 884, 898, 898, 965, 965, 1007, 1007, 1047, 1047, 1068, 1068, 1240, 1240, 1304, 1304, 1358, 1358, 1404, 1404, 1492, 1492, 1526, 1526, 1614, 1614, 1667, 1667, 1726, 1726, 2552, 2552, 2820, 2820, 3162, 3162, 3171, 3171]}}, "density_of_states": {"bin_width_cm-1": 200, "percent_of_modes": [22, 8, 3, 8, 14, 8, 8, 8, 8, 0, 0, 0, 3, 0, 2, 6]}, "mean_frequency_cm-1": 1020, "mean_frequency_by_element_cm-1": {"C": 896, "H": 1656, "O": 510}, "debye_temperature_of_the_mean_frequency_K": 1958, "widest_gap_cm-1": 788, "branch_groups": [{"branches": 16, "range_cm-1": [0, 214], "kinetic_energy_percent": {"O": 66, "C": 29}}, {"branches": 6, "range_cm-1": [306, 356], "kinetic_energy_percent": {"O": 53, "C": 39}}, {"branches": 2, "range_cm-1": [418, 449], "kinetic_energy_percent": {"O": 77, "C": 18}}, {"branches": 4, "range_cm-1": [599, 639], "kinetic_energy_percent": {"C": 44, "O": 31, "H": 24}}, {"branches": 2, "range_cm-1": [650, 665], "kinetic_energy_percent": {"O": 52, "C": 38}}, {"branches": 4, "range_cm-1": [801, 809], "kinetic_energy_percent": {"C": 69, "O": 25}}, {"branches": 4, "range_cm-1": [882, 910], "kinetic_energy_percent": {"C": 43, "O": 29, "H": 28}}, {"branches": 2, "range_cm-1": [963, 967], "kinetic_energy_percent": {"C": 47, "O": 33, "H": 20}}, {"branches": 2, "range_cm-1": [998, 1030], "kinetic_energy_percent": {"H": 93}}, {"branches": 4, "range_cm-1": [1043, 1079], "kinetic_energy_percent": {"H": 88}}, {"branches": 2, "range_cm-1": [1236, 1243], "kinetic_energy_percent": {"H": 80, "C": 11}}, {"branches": 2, "range_cm-1": [1291, 1334], "kinetic_energy_percent": {"C": 35, "O": 35, "H": 30}}, {"branches": 2, "range_cm-1": [1354, 1360], "kinetic_energy_percent": {"C": 49, "H": 27, "O": 24}}, {"branches": 2, "range_cm-1": [1403, 1418], "kinetic_energy_percent": {"H": 68, "C": 26}}, {"branches": 4, "range_cm-1": [1471, 1541], "kinetic_energy_percent": {"H": 57, "C": 30, "O": 13}}, {"branches": 4, "range_cm-1": [1593, 1674], "kinetic_energy_percent": {"C": 72, "O": 18, "H": 11}}, {"branches": 2, "range_cm-1": [1691, 1750], "kinetic_energy_percent": {"C": 69, "O": 16, "H": 14}}, {"branches": 2, "range_cm-1": [2538, 2625], "kinetic_energy_percent": {"H": 90}}, {"branches": 2, "range_cm-1": [2793, 2908], "kinetic_energy_percent": {"H": 93}}, {"branches": 2, "range_cm-1": [3161, 3163], "kinetic_energy_percent": {"H": 92}}, {"branches": 2, "range_cm-1": [3169, 3172], "kinetic_energy_percent": {"H": 92}}], "zero_point_energy_meV_per_atom": 189.8, "vibrational_free_energy_meV_per_atom": {"50 K": 190, "100 K": 188, "200 K": 182, "298 K": 171, "600 K": 119, "1000 K": 12}, "vibrational_entropy_J_per_K_mol_atoms": {"50 K": 1.5, "100 K": 4.1, "200 K": 8.4, "298 K": 11.9, "600 K": 21.0, "1000 K": 30.3}, "isochoric_heat_capacity_J_per_K_mol_atoms": {"50 K": 2.6, "100 K": 4.9, "200 K": 7.7, "298 K": 10.2, "600 K": 16.1, "1000 K": 20.0}, "isochoric_specific_heat_at_298_K_J_per_g_K": 1.05, "mean_on_site_force_constant_N_per_m": {"C": 839, "H": 212, "O": 501}, "rms_displacement_along_one_axis_at_298_K_Å": null, "rms_displacement_along_one_axis_at_0_K_Å": null, "rms_displacement_by_axis_at_298_K_Å": null}, "structure": {"cell": {"a": 3.523, "b": 7.389, "c": 8.367, "beta": 99.68}, "sites": [["C", "2a", 0, 0.0276, 0], ["C", "2a", 0.0904, 0.3648, 0.0477], ["C", "2a", 0.1579, 0.1909, 0.0888], ["C", "2a", 0.8434, 0.4484, 0.906], ["H", "2a", 0.0116, 0.231, 0.5074], ["H", "2a", 0.2376, 0.4655, 0.1301], ["H", "2a", 0.3534, 0.1634, 0.201], ["H", "2a", 0.6974, 0.2139, 0.8119], ["O", "2a", 0.1319, 0.1222, 0.5711], ["O", "2a", 0.6625, 0.35, 0.7875], ["O", "2a", 0.7658, 0.0291, 0.8719], ["O", "2a", 0.8057, 0.3857, 0.3991]], "relaxed_in": "r²SCAN+rVV10", "starting_structure": "a measured one from the Crystallography Open Database"}, "ground_state": {"method": "r²SCAN+rVV10", "program": "dft", "energy_above_hull_meV_per_atom": 174, "magnetic_order": "none"}, "notes_on_the_results": {"notes": ["No mode is imaginary at the wavevectors that were calculated. Between them the interpolation dips to 9i cm⁻¹ in a few modes, which is probably its own error.", "The mode of 21 cm⁻¹ at q = (0, 1/2, 0) is within the calculation's noise of zero, and so might be imaginary.", "The zone's boundary is listed only where a wave doubles the cell. The softest mode there has 70% of its kinetic energy on O and 27% on C.", "The displacements are unsettled and may be far off, and the sums at 50 to 200 K are less sure than the rest, since they rest on the longest waves, which the interpolation makes too soft.", "The remaining notes are on the crystal's structure and ground state.", "Its volume ends 7% smaller than in the measured structure from which it began. The calculation leaves out thermal and zero-point expansion."]}, "run_times": {"this_property": ["r²SCAN+rVV10 single point, 325 runs: from 6 s (24 atoms, 96 k-points) to 41 s (48 atoms, 48 k-points) on 16 vCPUs, summing to 92 min.", "r²SCAN DFPT permittivity and Born charges with their ground state (24 atoms, 40 k-points, further k-points of its own for the field's response): 11 s on 16 vCPUs (Intel Xeon).", "phonopy, phonon spectrum and thermal properties from given force constants (24 atoms): 9 s on 4 vCPUs (AMD EPYC).", "phonopy, phonon density of states from given force constants (24 atoms): 4 s on 4 vCPUs (AMD EPYC).", "phonopy, phonon dispersion from given force constants (24 atoms): 2 s on 4 vCPUs (AMD EPYC).", "Together these used 25 vCPU-hours."]}}